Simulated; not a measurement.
{"formula": "Sm3NS3", "space_group": "Pnma", "property": "electric field gradients and quadrupole couplings", "method": {"name": "r²SCAN", "program": "our DFT code", "known_error": "In our tests on 74 crystals, 83 quadrupole couplings of various elements lay typically 10% from the measured ones, and within 25% four times in five, though small ones can be far off."}, "notes": ["The gradients are for atoms at rest. Vzz is the tensor's principal value of largest size. A coupling is the size of eQVzz/h, for the isotope's tabulated quadrupole moment Q (Stone, IAEA, INDC(NDS)-0833, 2021). A site's number counts its element's sites in the structure's order.", "Any hyperfine field from the 4f moments of Sm is left out.", "The remaining notes are on the crystal's structure and ground state.", "Sm is calculated as trivalent, with its 4f electrons held in the core, so their moment and levels are left out. Its PAW file is pslibrary's, regenerated with an added f projector that was set by agreement with VASP.", "Sm's empty 4f level may really lie below the conduction band, and narrow the gap.", "The gap in r²SCAN is typically 20 to 30% too narrow, by our tests."], "caution": "Some of these results are doubtful; see the notes after them.", "structure": {"cell": {"a": 12.165, "b": 3.944, "c": 13.036}, "sites": [["Sm", "4c", 0.0456, 0.25, 0.1464], ["Sm", "4c", 0.0732, 0.25, 0.6298], ["Sm", "4c", 0.2154, 0.25, 0.863], ["N", "4c", 0.0396, 0.25, 0.7981], ["S", "4c", 0.0889, 0.25, 0.3959], ["S", "4c", 0.274, 0.25, 0.1935], ["S", "4c", 0.3655, 0.25, 0.4928]], "relaxed_in": "r²SCAN", "starting_structure": "a calculated one from the Materials Project"}, "values": {"sites": {"Sm1": {"Vzz_1e21_V_per_m2": null}, "Sm2": {"Vzz_1e21_V_per_m2": null}, "Sm3": {"Vzz_1e21_V_per_m2": null}, "N": {"Vzz_1e21_V_per_m2": 1.01, "asymmetry": 0.62, "Vzz_axis": "towards a neighbouring Sm", "isotope": "14N", "quadrupole_coupling_size_MHz": 0.501, "highest_NQR_line_MHz": 0.454}, "S1": {"Vzz_1e21_V_per_m2": 0.26, "asymmetry": 0.9, "isotope": "33S", "quadrupole_coupling_size_MHz": 0.44, "highest_NQR_line_MHz": 0.248}, "S2": {"Vzz_1e21_V_per_m2": -2.3, "asymmetry": 0.24, "isotope": "33S", "quadrupole_coupling_size_MHz": 3.86, "highest_NQR_line_MHz": 1.95}, "S3": {"Vzz_1e21_V_per_m2": -1.74, "asymmetry": 0.22, "isotope": "33S", "quadrupole_coupling_size_MHz": 2.93, "highest_NQR_line_MHz": 1.47}}}, "ground_state": {"method": "r²SCAN", "program": "our DFT code", "energy_above_hull_meV_per_atom": 0, "magnetic_order_without_4f_moments": "none"}, "notes_on_the_results": {"notes": ["In 10²¹ V/m², Vzz comes out as +16.8 (asymmetry 0.82) at Sm1, −12.3 (asymmetry 0.19) at Sm2 and +7.1 (asymmetry 0.91) at Sm3. That isn't given as a value, since the 4f electrons are frozen as a round shell, which leaves out their own gradient.", "By Löwdin's projections, N's p orbital along the axis of Vzz holds 1.38 electrons, and the two across it 1.40 each on average. These counts move charge from anions to cations, so they compare only between sites with like neighbours, and to about 0.03 electron. In our tests an imbalance of under 0.2 electron followed the gradient poorly.", "Where the asymmetry is near 1, Vzz's sign and axis say little."]}, "run_times": {"this_property": ["Our DFT code, r²SCAN single point with electric field gradients (28 atoms, 90 k-points): 11 s on 16 vCPUs (AMD EPYC).", "Our DFT code, r²SCAN single point (28 atoms, 90 k-points): 17 s on 16 vCPUs (AMD EPYC).", "Together these used 7.5 vCPU-minutes."]}}